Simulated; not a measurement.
{"formula": "Sc(IO3)3", "space_group": "R-3", "property": "lattice thermal conductivity", "of": {"temperature_K": 600}, "method": {"name": "the phonons' Boltzmann equation with three-phonon, four-phonon and isotope scattering, and wave-like tunnelling between branches, on forces from r²SCAN+rVV10", "program": "The DFT code, phono3py 4.13 and FourPhonon 1.3, with our own scripts for the force constants", "known_error": "Our test against measurement left out runs that failed such a check."}, "notes": ["An element's sites are numbered in the order in which the structure lists them.", "Wavevectors q are in the reciprocal axes of the conventional cell.", "The values leave out spin–orbit coupling.", "The remaining notes are on the crystal's structure and ground state.", "The gap in r²SCAN+rVV10 is typically 20 to 30% too narrow, by our tests."], "caution": "Some of these results are doubtful; see the notes after them.", "values": {"conductivity_W_per_m_K": null}, "structure": {"cell": {"a": 9.724, "c": 13.904}, "sites": [["Sc", "6c", 0, 0, 0.1752], ["I", "18f", 0.0043, 0.296, 0.5816], ["O", "18f", 0.0247, 0.7558, 0.5456], ["O", "18f", 0.0267, 0.1835, 0.2669], ["O", "18f", 0.0363, 0.195, 0.9073]], "relaxed_in": "r²SCAN+rVV10", "starting_structure": "a measured one from the Crystallography Open Database"}, "ground_state": {"method": "r²SCAN+rVV10", "program": "dft", "energy_above_hull_meV_per_atom": 0, "magnetic_order": "none"}, "notes_on_the_results": {"notes": ["The conductivity isn't settled, since much of the heat would pass by tunnelling between modes, which this method overestimates in a crystal of weakly bound layers, chains or molecules.", "The solution itself came to 1.06 W/(m K), as a mean over directions. That and the figures below may be far off, and count as no values. The force constants were fitted to the forces in 54 randomly displaced supercells, with Born charges found by perturbation theory with r²SCAN.", "By direction, the solution came to 1.31 W/(m K) in the plane of a and b, and 0.55 along c. The lowest isn't settled, since much of it is tunnelling between modes, which this method overestimates across weakly bound layers or chains.", "The heat capacity is 2.61 MJ/(m³ K). In displacements as large as classical thermal motion's, the cubic forces are 22% of the harmonic ones. The strongest bonds set that figure, which says little of a loosely held atom. Over all the modes, most of which carry little heat, the phonons' widths are on average 7.4% of their frequencies. Four-phonon collisions make 29% of the scattering of those that carry the heat.", "Half of the heat is carried by phonons below 41 cm⁻¹, and nine tenths below 274, in a spectrum that reaches 877 and whose widest gap runs from 438 to 693. Half is carried by free paths of over 3.0 nm, in modes that hold 0.84% of the heat capacity. Half is carried by phonons that are faster than 1.8 km/s, and half by those that live longer than 1.5 ps. These medians follow whichever modes still carry the heat, so more scattering can raise them.", "By frequency, in steps of 50 cm⁻¹ from zero, the shares of the heat are 57, 15, 7, 4, 6, 3, 2 and 2%, with 5% above 400. By branch, counted from the lowest at each wavevector, the first 6 carry 16, 29, 17, 2, 2 and 2%, and the other 72 together 32%.", "These are the 8 modes with the largest shares of the heat on this mesh of 225 wavevectors, each with its number of equivalent wavevectors, its frequency, speed and lifetime, and their joint share: branch 2 at q = (1/5, 0, 0), ×6, 22 cm⁻¹, 2.9 km/s, 8.0 ps, 8.0%; branch 3 at q = (1/5, 0, 0), ×6, 33 cm⁻¹, 3.9 km/s, 4.3 ps, 7.9%; branch 1 at q = (0, 1/5, 1/3), ×6, 20 cm⁻¹, 2.6 km/s, 6.2 ps, 4.5%; branch 2 at q = (1/5, 0, 1/3), ×6, 25 cm⁻¹, 2.7 km/s, 4.6 ps, 3.7%; branch 2 at q = (1/5, 1/5, 0), ×6, 36 cm⁻¹, 3.1 km/s, 3.3 ps, 3.0%; branch 1 at q = (1/5, 0, 0), ×6, 10 cm⁻¹, 1.8 km/s, 7.8 ps, 2.9%; branch 1 at q = (1/5, 0, 1/3), ×6, 22 cm⁻¹, 2.9 km/s, 2.9 ps, 2.6%; branch 3 at q = (0, 1/5, 1/3), ×6, 43 cm⁻¹, 3.7 km/s, 1.2 ps, 1.8%. The modes nearest Γ also stand for the longer waves that the mesh misses, so their shares, and those of the lowest frequencies, depend on the mesh. The four-phonon rates are sampled at random, so the lifetime and share of a mode that is scattered mostly that way can be far off.", "It would be 21% higher without four-phonon scattering, the same with one isotope of each element, and the same by relaxation times. Tunnelling between modes gives 60% of it, or 0.64 W/(m K), which is left out of the shares of the heat above. Our own correction for the longest sound waves, which phono3py's mesh samples poorly, gives 6% of the conductivity. In grains of 100 nm, whose walls scatter every phonon, it is 1.03 W/(m K), or 97% as much. That includes 0.64 W/(m K) of tunnelling, which was calculated again with the walls' scattering added to the modes' widths. Of the heat in those grains, tunnelling aside, half is carried below 43 cm⁻¹ and nine tenths below 283, and the lowest three branches carry 59%. Tunnelling isn't calculated again for the mean values without four-phonon scattering and with one isotope of each element, but is held at 0.64 W/(m K).", "By the fitted force constants, the lowest optical mode at Γ is 67 cm⁻¹, with 72% of its kinetic energy on I and 26% on O (21% on O1); and the lowest mode of the waves that double the cell, at q = (1/2, 0, 1/2), is 30 cm⁻¹, with 76% of its kinetic energy on I and 23% on O (17% on O1). Under 40 cm⁻¹ the fit can be off by tens of cm⁻¹, and can hide a weak instability. A mode can be low because its atoms are heavy, so these shares needn't show which atom is held most loosely.", "At 600 K its phonons are strongly damped. Heat then also shifts their frequencies, which is left out, and can change the value by a third or more.", "A separate calculation of its harmonic spectrum, by frozen waves, found no imaginary mode at its own wavevectors."]}, "run_times": {"this_property": ["Drawing of randomly displaced supercells: 3 s on 4 vCPUs (AMD EPYC).", "r²SCAN+rVV10 single point, 58 runs: from 9 s (78 atoms, 4 k-points) to 30 s (130 atoms, 4 k-points) on 16 vCPUs (AMD EPYC), summing to 17 min.", "r²SCAN DFPT permittivity and Born charges with their ground state (26 atoms, 32 k-points, further k-points of its own for the field's response): 17 s on 16 vCPUs (AMD EPYC).", "phono3py and FourPhonon, phonon Boltzmann transport with three-phonon scattering and randomly sampled four-phonon processes, after a fit of force constants to given forces (26 atoms, 225 three-phonon q-points): 7.8 min on 16 vCPUs (AMD EPYC).", "Together these used 6.7 vCPU-hours."]}}